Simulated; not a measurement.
{"formula": "SrHgO2", "space_group": "R-3m", "property": "Seebeck coefficient against doping and temperature", "of": {"carriers": "holes"}, "method": {"name": "Boltzmann equation at a constant relaxation time, on r²SCAN's bands with spin–orbit coupling", "program": "The DFT code and BoltzTraP2 26.3.1", "known_error": "In our only tests with gaps over 1 eV in r²SCAN, on three oxides and TiCoSb, whose gaps reach 2.2 eV, it fell short of all 14 measured coefficients, typically by a third."}, "notes": ["BoltzTraP2 interpolated the bands from 185 k-points that symmetry leaves distinct, and misses further points near the edges by about 1 meV.", "Each mass is that of one parabolic band with as many holes and the same conductivity or Seebeck coefficient.", "The values without an axis are for grains of all orientations side by side.", "While one sign of carrier conducts, the coefficient depends on how the relaxation time changes with energy, and not on its length. The second set of values has scattering in proportion to the density of states, which in doped crystals missed measurements by more, nearly always falling short, and sometimes had the wrong sign.", "Doping only moves the Fermi level in the static crystal's bands, which is crude at 10²¹ per cm³. Phonon drag and polarons are left out, and whether the crystal can be so doped or so heated isn't calculated.", "The remaining notes are on the crystal's structure and ground state.", "A measured crystal that otherwise matches it is reported with a distortion to a lower symmetry, which the calculated one lacks.", "The gap in r²SCAN is typically 20 to 30% too narrow, by our tests."], "caution": "Some of these results are doubtful; see the notes after them.", "structure": {"cell": {"a": 3.834, "c": 19.059}, "sites": [["Sr", "3a", 0, 0, 0], ["Hg", "3b", 0, 0, 0.5], ["O", "6c", 0, 0, 0.3969]], "relaxed_in": "r²SCAN", "starting_structure": "a measured one from the Crystallography Open Database"}, "values": {"net_doping_per_cm3": [1e+18, 1e+19, 1e+20, 1e+21], "seebeck_coefficient_microvolt_per_K": {"300 K": [574, 378, 202, 109], "600 K": [737, 540, 349, 194], "900 K": [825, 627, 430, 248]}, "seebeck_coefficient_with_scattering_by_density_of_states_microvolt_per_K": {"300 K": [487, 292, 118, 17], "600 K": [607, 409, 218, 69], "900 K": [692, 494, 299, 127]}, "seebeck_coefficient_by_axis_microvolt_per_K": {"a": {"300 K": [560, 364, 189, 114], "600 K": [732, 535, 345, 195], "900 K": [823, 625, 429, 248]}, "c": {"300 K": [583, 387, 209, 106], "600 K": [740, 543, 351, 192], "900 K": [826, 627, 431, 248]}}, "conductivity_over_relaxation_time_1e18_per_ohm_m_s": {"300 K": [0.018, 0.17, 1.7, 14], "600 K": [0.014, 0.14, 1.4, 13], "900 K": [0.012, 0.12, 1.2, 11]}, "conductivity_over_relaxation_time_by_axis_1e18_per_ohm_m_s": {"a": {"300 K": [0.01, 0.1, 0.93, 7.3], "600 K": [0.0078, 0.078, 0.76, 6.8], "900 K": [0.0063, 0.063, 0.63, 5.9]}, "c": {"300 K": [0.032, 0.32, 3.1, 28], "600 K": [0.028, 0.28, 2.7, 25], "900 K": [0.023, 0.23, 2.3, 22]}}, "fermi_level_below_the_valence_band_top_eV": {"300 K": [-0.1, -0.04, 0.03, 0.15], "600 K": [-0.28, -0.16, -0.04, 0.11], "900 K": [-0.51, -0.33, -0.15, 0.05]}, "conductivity_mass_in_electron_masses": {"300 K": [1.6, 1.6, 1.7, 2.0], "600 K": [1.9, 1.9, 2.0, 2.2], "900 K": [2.4, 2.4, 2.4, 2.5]}, "seebeck_mass_in_electron_masses": {"300 K": [1.9, 1.9, 2.1, 4.0], "600 K": [3.3, 3.3, 3.5, 4.5], "900 K": [4.3, 4.3, 4.4, 4.8]}, "highest_power_factor_over_relaxation_time_1e10_W_per_m_K2_s": {"300 K": 17, "600 K": 48, "900 K": 68}, "doping_at_that_power_factor_per_cm3": {"300 K": 1e+21, "600 K": 1e+21, "900 K": 1e+21}, "seebeck_coefficient_at_that_power_factor_microvolt_per_K": {"300 K": 109, "600 K": 194, "900 K": 248}, "gap_of_these_bands_eV": 2.82}, "ground_state": {"method": "r²SCAN", "program": "dft", "energy_above_hull_meV_per_atom": 0, "magnetic_order": "none"}, "notes_on_the_results": {"notes": ["The bands have a gap of 2.82 eV, against a gap of 2.85 eV without spin–orbit coupling.", "Within 0.3 eV of their top, the valence bands have maxima at the zone-boundary point k = (0, 0, 1.5) (one valley) and at the zone-boundary point k = (0, 0, 1.5) (one valley, 0.14 eV lower). Here k is in the reciprocal axes of the conventional cell. Valleys with a barrier of under 15 meV between them count as one.", "The highest power factor is sought among the dopings of 10¹⁷ to 10²¹ per cm³ that give the coefficient the carriers' own sign, and leave the Fermi level within 0.5 eV of the gap. At 300, 600 and 900 K it is still rising at one of those limits.", "The remaining notes are on the crystal's structure and ground state.", "The crystal's relaxation began in space group P3_221 with 12 atoms in the primitive cell, and ended within 0.03 Å of the higher symmetry of space group R-3m."]}, "run_times": {"this_property": ["r²SCAN+SOC single point with band energies, 2 runs (4 atoms, 108 k-points): 11 s (bands at 58 k-points) and 13 s (bands at 34 k-points) on 4 vCPUs (Intel Xeon).", "r²SCAN+SOC single point with band energies (4 atoms, 108 k-points, bands at 133 k-points): 13 s on 16 vCPUs (Intel Xeon).", "BoltzTraP2, band interpolation and Boltzmann transport (4 atoms, 5 bands, 185 irreducible k-points): 8 s on 4 vCPUs (AMD EPYC).", "BoltzTraP2, band interpolation and search for valleys (4 atoms, 5 bands, 185 irreducible k-points): 6 s on 4 vCPUs (AMD EPYC).", "Together these used 6.0 vCPU-minutes."]}}